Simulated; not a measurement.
{"formula": "LaCr4Al8", "space_group": "I4/mmm", "property": "magnetic moments under pressure", "method": {"name": "r²SCAN, from cells of slightly less and more volume with the shape and atoms relaxed, at 0 K", "program": "dft", "known_error": "In our tests of r²SCAN on three strongly magnetic metals, the net moment's fall with pressure was within 12% of the measured one in two of them, but three times too small in YFe₂, and in 29 crystals whose d ln m/d ln V was 1 or more, another meta-GGA found no magnetic order in half, and typically differed by a factor of two in the rest."}, "notes": ["The remaining notes are on the crystal's structure and ground state.", "r²SCAN puts the magnetic metals Cr, Fe and Co too low in energy beside many of their compounds, so one that has been made can seem unstable, most of all where that element is among its competing phases.", "r²SCAN can give a metal moments that are too large, or that the real one lacks, and can choose the wrong order."], "structure": {"cell": {"a": 9.152, "c": 5.23}, "sites": [["La", "2a", 0, 0, 0], ["Cr", "8f", 0.25, 0.25, 0.25], ["Al", "8i", 0.3519, 0, 0], ["Al", "8j", 0.2709, 0.5, 0]], "relaxed_in": "r²SCAN", "starting_structure": "a calculated one from the Materials Project"}, "values": {"log_moment_slope_with_log_volume": 0.88, "hydrostatic_bulk_modulus_GPa": 92.2}, "ground_state": {"method": "r²SCAN", "program": "dft", "energy_above_hull_meV_per_atom": 9, "magnetic_order": "antiferromagnetic"}, "notes_on_the_results": {"notes": ["With 2% less and more volume (steps of 0.02 in ln V), and the shape and atoms relaxed, in the same magnetic order, the pressure changes by +1.92 and −1.77 GPa, which is a bulk modulus of 92.2 GPa. Each 1% of volume changes a by 0.31% and c by 0.38%.", "The integral of the spin density's size, which is 1.19 μB per atom, changes by −1.80% when squeezed and by +1.73% when stretched, so d ln m/d ln V is 0.88."]}, "run_times": {"this_property": ["r²SCAN relaxation in a fixed cell, 5 runs (26 atoms, 192 k-points, spin-polarised): from 32 s (1 step) to 50 s (3 steps) on 16 vCPUs (AMD EPYC), summing to 3.4 min."]}}